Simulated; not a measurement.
{"formula": "Sr6HoSc(BO3)6", "space_group": "R-3", "property": "electronic permittivity and Born charges", "method": {"name": "HSE06 perturbation theory, with the ions held, on the structure from r²SCAN", "program": "our DFT code", "known_error": "In our tests of HSE06 on 19 crystals without moments, the electronic permittivity was typically 2% from the measured one, and at worst 35% too low, but no tested crystal had 4f in the core."}, "notes": ["The indices and the reflectance, at normal incidence, hold well below the gap and above the vibrations, and the polarisability is by Clausius and Mossotti's relation. A single permittivity is a mean over directions, and the single index and the reflectance follow from the mean electronic permittivity. The principal indices are listed lowest first, and the birefringence is their spread.", "Tensors have x along a and y in the plane of a and b, and a Born tensor is that of the atom at its site's listed position, with a row for each direction of the field. An element's sites are numbered in the structure's order.", "The structure's stability wasn't tested in HSE06.", "The remaining notes are on the crystal's structure and ground state.", "Ho is calculated as trivalent, with its 4f electrons held in the core, so their moment and levels are left out. Its PAW file is pslibrary's, regenerated with an added f projector that was set by agreement with VASP.", "The gap in r²SCAN is usually too narrow, but the 4f levels that are left out, above all Pr's and Tb's, can really lie inside a wide gap, and make the real one narrower still."], "structure": {"cell": {"a": 12.239, "c": 9.258}, "sites": [["Sr", "18f", 0.0425, 0.4698, 0.3092], ["Ho", "3a", 0, 0, 0], ["Sc", "3b", 0, 0, 0.5], ["B", "18f", 0.0574, 0.1965, 0.2379], ["O", "18f", 0.003, 0.2631, 0.1893], ["O", "18f", 0.0375, 0.8744, 0.1462], ["O", "18f", 0.0499, 0.164, 0.3825]], "relaxed_in": "r²SCAN", "starting_structure": "a calculated one from the Open Quantum Materials Database"}, "values": {"electronic_permittivity": 2.97, "refractive_index": 1.72, "principal_refractive_indices": [1.714, 1.714, 1.742], "birefringence": 0.028, "reflectance_below_the_gap": 0.071, "electronic_polarisability_Å3_per_formula_unit": 37.9, "electronic_permittivity_tensor": [[2.94, 0, 0], [0, 2.94, 0], [0, 0, 3.03]], "born_charges_e": [{"site": "Sr", "mean": 2.51, "tensor": [[2.58, 0.19, 0.05], [0.17, 2.56, 0.05], [0.1, -0.05, 2.39]]}, {"site": "Ho", "mean": 3.75, "tensor": [[3.5, -0.22, 0], [0.22, 3.5, 0], [0, 0, 4.23]]}, {"site": "Sc", "mean": 3.76, "tensor": [[3.71, -0.04, 0], [0.04, 3.71, 0], [0, 0, 3.87]]}, {"site": "B", "mean": 2.07, "tensor": [[2.15, -0.83, -0.09], [-0.95, 1.33, -0.49], [-0.24, -0.37, 2.73]]}, {"site": "O1", "mean": -1.88, "tensor": [[-2.12, 0.42, -0.25], [0.57, -1.84, 0.26], [-0.25, 0.21, -1.69]]}, {"site": "O2", "mean": -1.95, "tensor": [[-2.0, -0.01, -0.4], [-0.09, -1.72, -0.1], [-0.5, -0.07, -2.12]]}, {"site": "O3", "mean": -2.0, "tensor": [[-1.56, 0.17, -0.18], [0.16, -1.78, 0.58], [-0.17, 0.67, -2.66]]}]}, "ground_state": {"method": "r²SCAN", "program": "our DFT code", "energy_above_hull_meV_per_atom": 0, "magnetic_order_without_4f_moments": "none"}, "run_times": {"this_property": ["Our DFT code, HSE06 single point (32 atoms, 2×2×2 k-mesh): 56 s on 16 vCPUs (AMD EPYC).", "Our DFT code, HSE06 DFPT permittivity and Born charges with their ground state (32 atoms, 2×2×2 k-mesh): 5.8 min on 16 vCPUs (AMD EPYC).", "Together these used 1.8 vCPU-hours."]}}